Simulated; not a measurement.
{"formula": "C13H16BNO2", "space_group": "C2/c", "property": "electric field gradients and quadrupole couplings", "method": {"name": "r²SCAN+rVV10", "program": "dft", "known_error": "In our tests on 74 crystals, 83 quadrupole couplings of various elements lay typically 10% from the measured ones, and within 25% four times in five, though small ones can be far off."}, "notes": ["The gradients are for atoms at rest. Vzz is the tensor's principal value of largest size. A coupling is the size of eQVzz/h, for the isotope's tabulated quadrupole moment Q (Stone, IAEA, INDC(NDS)-0833, 2021). A site's number counts its element's sites in the structure's order.", "Our tests had no ²H, and no ¹⁴N in a molecule. Where water or a CH₃, NH₃ or NH₄ group turns, a measured coupling is an average, and can be far smaller.", "The remaining notes are on the crystal's structure and ground state.", "In a crystal of molecules, the gap in r²SCAN+rVV10 was typically 35 to 45% narrower than by G₀W₀ in our tests."], "values": {"sites": {"C1": {"Vzz_1e21_V_per_m2": -3.3, "asymmetry": 0.59}, "C2": {"Vzz_1e21_V_per_m2": 3.53, "asymmetry": 0.42}, "C3": {"Vzz_1e21_V_per_m2": -7.43, "asymmetry": 0.07}, "C4": {"Vzz_1e21_V_per_m2": 3.36, "asymmetry": 0.06}, "C5": {"Vzz_1e21_V_per_m2": 2.73, "asymmetry": 0.34}, "C6": {"Vzz_1e21_V_per_m2": 4.23, "asymmetry": 0.13}, "C7": {"Vzz_1e21_V_per_m2": 0.78, "asymmetry": 0.05}, "C8": {"Vzz_1e21_V_per_m2": 0.58, "asymmetry": 0.29}, "H1": {"Vzz_1e21_V_per_m2": 2.82, "asymmetry": 0.03, "isotope": "2H", "quadrupole_coupling_size_MHz": 0.195, "highest_NQR_line_MHz": 0.148}, "H2": {"Vzz_1e21_V_per_m2": 2.74, "asymmetry": 0.02, "isotope": "2H", "quadrupole_coupling_size_MHz": 0.189, "highest_NQR_line_MHz": 0.143}, "H3": {"Vzz_1e21_V_per_m2": 2.86, "asymmetry": 0.05, "isotope": "2H", "quadrupole_coupling_size_MHz": 0.198, "highest_NQR_line_MHz": 0.151}, "H4": {"Vzz_1e21_V_per_m2": 2.86, "asymmetry": 0.08, "isotope": "2H", "quadrupole_coupling_size_MHz": 0.198, "highest_NQR_line_MHz": 0.152}, "H5": {"Vzz_1e21_V_per_m2": 2.75, "asymmetry": 0.03, "isotope": "2H", "quadrupole_coupling_size_MHz": 0.19, "highest_NQR_line_MHz": 0.144}, "H6": {"Vzz_1e21_V_per_m2": 2.8, "asymmetry": 0.02, "isotope": "2H", "quadrupole_coupling_size_MHz": 0.193, "highest_NQR_line_MHz": 0.146}, "H7": {"Vzz_1e21_V_per_m2": 2.78, "asymmetry": 0.04, "isotope": "2H", "quadrupole_coupling_size_MHz": 0.192, "highest_NQR_line_MHz": 0.146}, "H8": {"Vzz_1e21_V_per_m2": 2.81, "asymmetry": 0.03, "isotope": "2H", "quadrupole_coupling_size_MHz": 0.194, "highest_NQR_line_MHz": 0.147}, "B": {"Vzz_1e21_V_per_m2": 2.92, "asymmetry": 0.51, "Vzz_axis": "at 88° to its shortest bond (to O)", "isotope": "11B", "quadrupole_coupling_size_MHz": 2.87, "highest_NQR_line_MHz": 1.49}, "O": {"Vzz_1e21_V_per_m2": 13.3, "asymmetry": 0.22, "isotope": "17O", "quadrupole_coupling_size_MHz": 8.22, "highest_NQR_line_MHz": 2.44}, "N": {"Vzz_1e21_V_per_m2": -0.85, "asymmetry": 0.48, "isotope": "14N", "quadrupole_coupling_size_MHz": 0.42, "highest_NQR_line_MHz": 0.366}}}, "structure": {"cell": {"a": 10.851, "b": 13.241, "c": 10.042, "beta": 120.77}, "sites": [["C", "4e", 0, 0.0821, 0.25], ["C", "4e", 0, 0.2925, 0.25], ["C", "4e", 0, 0.8895, 0.25], ["C", "8f", 0.0755, 0.2381, 0.3887], ["C", "8f", 0.0763, 0.1336, 0.3905], ["C", "8f", 0.0786, 0.4283, 0.8213], ["C", "8f", 0.1014, 0.3622, 0.9548], ["C", "8f", 0.1917, 0.4063, 0.7785], ["H", "8f", 0.0343, 0.3872, 1], ["H", "8f", 0.0758, 0.2837, 0.9173], ["H", "8f", 0.1349, 0.2786, 0.4972], ["H", "8f", 0.1365, 0.0917, 0.4975], ["H", "8f", 0.1775, 0.4527, 0.6816], ["H", "8f", 0.1888, 0.3268, 0.7482], ["H", "8f", 0.2135, 0.3659, 0.0479], ["H", "8f", 0.2025, 0.0785, 0.1209], ["B", "4e", 0, 0.4098, 0.25], ["O", "8f", 0.0985, 0.4661, 0.3727], ["N", "4e", 0, 0.9779, 0.25]], "relaxed_in": "r²SCAN+rVV10", "starting_structure": "a measured one from the Crystallography Open Database"}, "ground_state": {"method": "r²SCAN+rVV10", "program": "dft", "energy_above_hull_meV_per_atom": 209, "magnetic_order": "none"}, "notes_on_the_results": {"notes": ["By Löwdin's projections, B's p orbital along the axis of Vzz holds 0.50 electrons, and the two across it 0.66 each on average. These counts move charge from anions to cations, so they compare only between sites with like neighbours, and to about 0.03 electron. In our tests an imbalance of under 0.2 electron followed the gradient poorly.", "The remaining notes are on the crystal's structure and ground state.", "Its volume ends 7% smaller than in the measured structure from which it began. The calculation leaves out thermal and zero-point expansion."]}, "run_times": {"this_property": ["r²SCAN+rVV10 single point with electric field gradients (66 atoms, 75 k-points): 12 s on 16 vCPUs (AMD EPYC).", "r²SCAN+rVV10 single point (66 atoms, 75 k-points): 15 s on 16 vCPUs (AMD EPYC).", "Together these used 7.2 vCPU-minutes."]}}